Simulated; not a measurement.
{"molecule": "GeCl4(NH3)", "what": "The cross section and rate for the ionisation of amminetetrachlorogermanium by electrons, with its polarisability, in the gas", "formula": "H3Cl4GeN", "ligands": {"NH3": "ammine"}, "about": "Each species is calculated as one molecule in vacuum, in its lowest form found. Molecules are chosen to fill series, and some have never been made.", "series": ["The ions of MCl4(NH3), in the gas", "The ions of GeCl4L (L neutral), in the gas"], "method": {"structure": "The lowest form found of the neutral, a singlet, from starts that the learned potential OrbMol-v2 proposed. It was relaxed in ωB97X-D3(BJ), in PySCF.", "cross_section": "The binary-encounter-Bethe (BEB) model of Kim and Rudd (Phys. Rev. A 50, 3954), a formula with no fitted constant, on the binding and kinetic energies of Hartree–Fock orbitals from PySCF 2.15.1. Those are in def2-TZVP. The level with the largest share (94%) of the orbital that ωB97X-D3(BJ)'s ion lacks is moved to ωB97M-V's vertical ionisation energy, as is any that lies above that, and the others keep Hartree–Fock's energies, which are often too deep. The rates depend strongly on those levels, so they're rougher than the peak. It's the total over all the ions that a collision gives, but leaves out excitation followed by autoionisation. Orbitals of like energies are listed together. Atoms beyond Ne have that basis uncontracted, and SBKJC core potentials, after Huo and Kim (Chem. Phys. Lett. 319, 576). Ionisation from those cores is left out.", "on_G₀W₀'s_levels": "The same sum, on ωB97X-D3(BJ)'s orbitals in that basis, with their binding energies from PySCF's G₀W₀ (density-fitted, by analytic continuation), and with no level moved. Each estimates a band of the photoelectron spectrum, without spin–orbit coupling, though beyond about 20 eV a real band often breaks up into satellites. Levels that DFT puts deeper than 40 eV only keep DFT's energies, and are marked so. A level's make-up is Löwdin's, in the free atoms' orbitals.", "dipole_and_polarisability": "ωB97M-V without its VV10 term, in PySCF, with all electrons in x2c-TZVPPall and diffuse functions. The polarisability is the electronic part alone, from the dipole in small static fields."}, "checks_against_measurements": ["On 13 measured peak cross sections of main-group molecules (etchants, CO2 and halides of Si, Ga, Ge and Sn), BEB on Hartree–Fock's levels is off by a mean of 1.54 Å² (20.6%), and it misses the limits that were set beforehand (20% in values, 50% in their differences, and 85% of those with the right sign). Its mean signed error is -9.8%, and its largest is 3.71 Å². Its differences between related molecules are 38% off, and 10 of the 11 that are clearly not zero have the right sign. On those 13, BEB on G₀W₀'s levels is off by 22.7%, and misses the limits too. On 7 more (alcohols, oxides of nitrogen and C2H2), which are too few to judge, the two are off by 12.5% and 20.6%, or 16.1% and 19.5% with a rough value for SiMe4.", "The rates, and the cross sections away from the peak, aren't checked.", "On 240 measured photoelectron bands up to 20 eV, of 50 small closed-shell molecules with no metal (matched in order), G₀W₀ is off by a mean of 0.24 eV (1.6%) and at most 1.0 eV, which passes the limit of 3% that was set beforehand. On 58 measured first bands of closed shells, many with heavy atoms, G₀W₀ is off by a mean of 0.15 eV (1.3%) and at most 0.5 eV, which passes the limit of 3% that was set beforehand. Radicals' aren't checked.", "On 16 measured polarisabilities (of hydrides, halides, three metallocenes and OsO4), ωB97M-V is off by a mean of 0.31 Å³ (3.6%), which passes the limit of 6% that was set beforehand, as do its trends. It had no case like this one, so this counts as unchecked."], "vertical_ionisation_energy_eV": {"ωB97M-V": 10.81, "PBE0-D3(BJ)": 10.48, "r²SCAN-D4": 10.19, "B2GP-PLYP-D3(BJ)": 10.8, "CCSD(T)": 10.88}, "Hartree–Fock_orbitals_[binding_eV,kinetic_eV,electrons]": [[11.8, 24.7, 4, "moved to the ionisation energy"], [12.4, 25.0, 2], [12.7, 24.0, 2], [12.7, 34.0, 2], [13.2, 22.9, 8], [15.2, 20.6, 4], [16.2, 27.1, 2], [19.8, 18.7, 2], [19.9, 35.9, 4], [28.8, 15.0, 2], [29.7, 14.5, 4], [30.7, 13.8, 2], [33.9, 47.4, 2], [425.6, 601.8, 2]], "BEB_cross_section_Å²": {"12 eV": 0.302, "15 eV": 2.21, "20 eV": 6.46, "30 eV": 12.4, "50 eV": 17.2, "70 eV": 18.0, "100 eV": 17.4, "200 eV": 13.5, "500 eV": 7.74, "1000 eV": 4.65}, "its_peak": {"eV": 71, "Å²": 18.0}, "BEB_rate_coefficient_for_Maxwellian_electrons_m³_per_s": {"kT = 2 eV": {"value": 3e-16, "with_the_methods'_highest_and_lowest_ionisation_energies": [3e-16, 3.8e-16]}, "kT = 3 eV": {"value": 3e-15, "with_the_methods'_highest_and_lowest_ionisation_energies": [3e-15, 3.4e-15]}, "kT = 5 eV": {"value": 2.2e-14, "with_the_methods'_highest_and_lowest_ionisation_energies": [2.2e-14, 2.4e-14]}, "kT = 10 eV": {"value": 1.2e-13, "with_the_methods'_highest_and_lowest_ionisation_energies": [1.2e-13, 1.3e-13]}}, "on_G₀W₀'s_levels": {"G₀W₀_levels_[binding_eV,kinetic_eV,electrons,make-up]": [[11.0, 25.0, 4, "99% Cl 3p"], [11.6, 27.1, 2, "92% Cl 3p"], [11.9, 24.3, 2, "100% Cl 3p"], [11.9, 34.1, 2, "64% Cl 3p, 30% N 2p"], [12.4, 23.0, 8, "98% Cl 3p"], [14.3, 20.7, 4, "76% Cl 3p"], [14.9, 26.6, 2, "39% Cl 3p, 35% N 2p"], [18.2, 18.2, 2, "39% Cl 3p, 27% Ge 4s"], [18.7, 36.5, 4, "66% N 2p, 30% H 1s"], [24.3, 15.2, 2, "89% Cl 3s"], [25.2, 14.6, 4, "85% Cl 3s"], [26.1, 14.2, 2, "72% Cl 3s"], [29.8, 47.5, 2, "58% N 2s, 33% H 1s"], [394.2, 601.3, 2, "100% N 1s", "DFT's"]], "BEB_cross_section_Å²": {"12 eV": 0.29, "15 eV": 2.97, "20 eV": 7.8, "30 eV": 14.3, "50 eV": 19.4, "70 eV": 20.1, "100 eV": 19.2, "200 eV": 14.7, "500 eV": 8.41, "1000 eV": 5.03}, "its_peak": {"eV": 68, "Å²": 20.1}, "BEB_rate_coefficient_for_Maxwellian_electrons_m³_per_s": {"kT = 2 eV": 3.9e-16, "kT = 3 eV": 3.7e-15, "kT = 5 eV": 2.7e-14, "kT = 10 eV": 1.4e-13}, "agreement": "Its first level, at 11.04 eV, is 2% above ωB97M-V's vertical ionisation energy without its spin–orbit shift. Its peak is 12% above that on Hartree–Fock's levels, and its rate at kT = 3 eV is 25% above theirs."}, "in_ωB97M-V": {"dipole_moment_D": 5.58, "mean_polarisability_Å³": 14.7}, "atoms_in_ωB97X-D3(BJ)_Å": "Ge 0.000 0.000 0.000; Cl 2.007 0.311 -0.761; Cl 0.397 0.543 2.046; Cl -0.997 1.430 -1.264; Cl -0.158 -2.090 -0.493; N -2.052 -0.319 0.779; H -2.663 -0.624 0.028; H -2.039 -1.029 1.505; H -2.413 0.546 1.168", "run_times": ["ωB97X-D3(BJ) relaxations of a neutral species, with its vibrations, and its single points in four functionals and with spin–orbit coupling, and its ions at that structure, its Hartree–Fock orbitals and its dipole in small fields, in PySCF (9 atoms): 839 s on 8 vCPUs (AMD EPYC).", "ωB97X-D3(BJ) single points of a neutral and its cation, with the neutral's Hartree–Fock orbitals and G0W0 levels, in PySCF (9 atoms): 165 s on 4 vCPUs (Intel Xeon)."]}